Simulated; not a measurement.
{"step": "Ni(CH2CHCH)(Cp)* → Ni(Cp)* + CH2CHCH*", "abbreviations": {"Cp": "cyclopentadienyl, C5H5"}, "face": "Ni₂Al₃(10-11)", "about": "Part of a network of reactions for the thermal atomic layer deposition of Ni2Al3 on itself. The slab was cut from the crystal at rev-vdW-DF2's lattice (a = 4.023, c = 4.895 Å), and is 8.5 Å thick, with its lowest 56% of atoms held and Al outermost. In rev-vdW-DF2 it had the lowest surface energy of 27 endings of 9 low-index faces that aren't polar, each in its smallest cell, at chemical potentials midway between those of the film's equilibria with its two neighbouring solids. In rev-vdW-DF2's tests of this slab with Cl, CO and an adatom, a finer k-mesh than the energies' moved an energy of adsorption by up to 0.01 eV (0.9%), a wider cell (where the site was the same) by 0.01 eV (0.9%), and more held layers by 0.04 eV (2.9%), where the percentages are of those energies' mean size.", "method": "Plane-wave PAW DFT in our DFT code. rev-vdW-DF2 made the structures and vibrations, from starts that learned potentials proposed, and r²SCAN+rVV10, optB88-vdW and RPBE are single points on those structures. optB88-vdW is close kin to rev-vdW-DF2, so their agreement shows little, and RPBE has no dispersion, so it binds large fragments too weakly. A star marks what is adsorbed. Each fragment is alone in its cell on a clean face, where a film that grows is crowded and rough. Energies are electronic, with no zero-point energy unless they say so. The slab is Al60Ni30, with its lowest 50 atoms held, in a cell of 1.21 nm² by 25 Å, with a dipole correction. Its k-mesh is 2×2 shifted for structures and 3×3 for energies, which are extrapolated from a Gaussian smearing of 0.2 eV. Each energy had a search for lower electronic states. rev-vdW-DF2's also tested for a magnet, and the other methods have spin only where it found one. Wavenumbers are with the slab held still, so by the reduced mass the stretch of a bond to one of its atoms is too low, by up to about half where that atom is much the lighter. Reactants and products are each at their lowest found, and apart, from runs that aren't among those timed here. Atoms count as bonded within 1.22 times the sum of their covalent radii plus 0.1 Å, and hollows of different stacking aren't told apart.", "search": "The learned potential PET-MAD began 32 scans, and refined the lowest, which it also tried at 24 other places. Another learned potential climbed from 32 copies of the lowest tops. DFT tried 3 of the lowest paths, and a lower one may exist. Moves between sites and conformers are taken to be faster than the step. One calculator jumped between all these structures, which is the likely cause of any warning on its trajectory's energy.", "known_errors": ["Against 15 barriers of small molecules on Ru, Rh, Ir and NiAl, derived from measurements (three are those of functionals that match molecular beams, one of them RPBE), the mean absolute error was 0.41 eV (46% of the mean size) in rev-vdW-DF2, 0.50 (55%) in r²SCAN+rVV10, 0.35 (39%) in optB88-vdW and 0.16 (18%) in RPBE. On average rev-vdW-DF2 put the 7 from the gas 0.56 eV (77%) too low, the 5 splittings on the surface 0.29 eV (31%) too low and the 3 recombinations 0.28 eV (22%) too high. In rev-vdW-DF2, 29 differences between them of over 0.2 eV (0.87 on average) were 58% off, and 86% had the right sign. So rev-vdW-DF2 missed our pass mark (0.2 eV and 25%, with differences under 50% off and 85% right in sign). RPBE met it. Trends between faces are barely tested. No measured case had a halogen, a precursor or a large ligand, or was on Mo or a silicide.", "In all 26 whole reactions that were checked against tabulated enthalpies (of metal halides, carbonyls and RuO₄), all four methods put the way from the gaseous precursor to the film too far uphill, by a mean 1.6 to 1.9 eV a molecule (47% to 57% of the mean size). Their spread doesn't show this error, and how it's shared among the steps is unknown.", "A random 162 steps were searched again on PET-MAD alone, about three times as hard and from another seed. In rev-vdW-DF2 its top was over 0.1 eV lower (about 14% of a typical barrier) in 24, and that much higher in 11. Only 10 of the lower ones were converged saddles that lead to the products, and those were at most 0.5 eV lower.", "As a test of the program alone, VASP made r²SCAN+rVV10 single points on the same structures for 1099 steps of smaller fragments without spin. Its barriers differed from our DFT code's by a mean 0.004 eV (0.6% of their mean size), and by at most 0.03."], "outcome": "The top is a saddle that was converged on DFT's forces, with a negative curvature along its mode. DFT relaxations from its two sides gave the structures before and after it. Those could stop at 0.05 eV/Å, so either may be a shelf and no true minimum.", "top_above_the_reactants_eV": {"rev-vdW-DF2": 0.13, "r²SCAN+rVV10": 0.13, "optB88-vdW": 0.11, "RPBE": 0.15, "range": "0.04 eV, 31% of their mean size (0.02 eV without RPBE)"}, "reaction_energy_eV": {"rev-vdW-DF2": -1.03, "r²SCAN+rVV10": -1.22, "optB88-vdW": -0.98, "RPBE": -1.18, "range": "0.24 eV, 22% of their mean size (0.24 eV without RPBE)", "signs": "agree"}, "rates": {"about": "By transition-state theory, at kT/h over the highest in free energy of the top and the two sides, with no tunnelling, diffusion or count of equivalent paths. Where two fragments meet, a constant is per site, and is to be multiplied by both coverages. The adsorbate's atoms vibrate harmonically on a rigid slab, with imaginary modes and those under 50 cm⁻¹ raised to that, which understates the entropy of what is loosely bound.", "°C": [200, 300, 400], "forward": {"rev-vdW-DF2_zero_point_change_to_the_top_eV": -0.02, "rev-vdW-DF2_prefactor_over_the_top_at_300_°C_per_s": "4.8e+12", "log10_rate_constant_per_s": {"rev-vdW-DF2": [11.5, 11.7, 11.9], "r²SCAN+rVV10": [11.4, 11.7, 11.8], "optB88-vdW": [11.6, 11.9, 12.0], "RPBE": [11.2, 11.5, 11.7], "range": [0.4, 0.4, 0.3], "range_without_RPBE": [0.2, 0.2, 0.2]}}, "backward": {"rev-vdW-DF2_zero_point_change_to_the_top_eV": -0.07, "rev-vdW-DF2_prefactor_over_the_top_at_300_°C_per_s": "6.7e+12", "log10_rate_constant_per_s": {"rev-vdW-DF2": [1.2, 3.3, 4.7], "r²SCAN+rVV10": [-0.9, 1.6, 3.3], "optB88-vdW": [1.9, 3.9, 5.2], "RPBE": [-0.6, 1.8, 3.5], "range": [2.8, 2.3, 1.9], "range_without_RPBE": [2.8, 2.3, 1.9]}}}, "in_rev-vdW-DF2": {"apart": {"Ni(CH2CHCH)(Cp)*": "Ni to 4 Al; C to 1 Al (×3)", "Ni(Cp)*": "Ni to 4 Al", "CH2CHCH*": "C to 2 Al; C to 1 Al (×2)"}, "along_the_path": {"before": {"eV_against_the_top_on_the_structures_mesh": -0.11, "parting_Ni1–C12_Å": 2.06, "bonded": "Ni to 4 Al; C to 1 Al (×3)"}, "top": {"eV_against_the_top_on_the_structures_mesh": 0.0, "parting_Ni1–C12_Å": 2.57, "bonded": "Ni to 4 Al; C to 1 Al (×3)"}, "after": {"eV_against_the_top_on_the_structures_mesh": -0.71, "parting_Ni1–C12_Å": 3.44, "bonded": "Ni to 4 Al; C to 2 Al; C to 1 Al"}}, "at_the_top": {"bonds_to_the_slab_Å": {"Ni1–Al(s)": [2.36, 2.38, 2.43, 2.47], "C10–Al(s)": [2.21], "C12–Al(s)": [2.01], "C16–Al(s)": [2.07]}, "own_bonds_Å": {"Ni1–C4": 2.31, "C2–C4": 1.4, "Ni1–C6": 2.06, "C4–C6": 1.44, "Ni1–C8": 2.25, "C6–C8": 1.41, "C2–C10": 1.45, "C8–C10": 1.47, "C12–C14": 1.37, "C14–C16": 1.47}, "bader_charge_e": -3.29, "bader_charges_e": {"Ni1": -1.29, "C2": -0.06, "C4": -0.1, "C6": -0.12, "C8": -0.11, "C10": -0.43, "C12": -0.72, "C14": -0.04, "C16": -0.58}, "work_function_eV": {"clean": 3.87, "with_it": 3.79}, "largest_move_of_a_slab_atom_Å": 0.47, "wavenumbers_cm-1": "80i 49 74 94 110 140 152 164 167 172 216 275 306 373 412 525 577 590 637 666 717 745 767 805 814 861 872 888 951 964 980 991 1034 1045 1047 1083 1163 1225 1276 1277 1342 1386 1387 1421 1464 2862 2950 2979 3002 3021 3103 3111 3129 3141", "structure_Å": "Ni1 0.00 0.00 1.54; C2 2.04 1.05 2.92; H3 3.12 0.96 2.81; C4 1.21 0.09 3.50; H5 1.53 -0.87 3.91; C6 -0.14 0.60 3.51; H7 -1.00 0.13 3.98; C8 -0.12 1.84 2.83; H9 -0.97 2.51 2.74; C10 1.26 2.18 2.47; H11 1.64 3.21 2.52; C12 -0.90 -2.34 2.08; H13 0.01 -2.75 2.54; C14 -2.09 -2.59 2.72; H15 -2.10 -3.26 3.59; C16 -3.39 -2.07 2.28; H17 -4.23 -2.41 2.90; H18 -3.39 -0.96 2.26; Al(s) 1.62 -0.86 -0.05; Al(s) -1.50 0.97 -0.03; Al(s) 1.11 1.82 0.29; Al(s) -0.92 -1.70 0.18; Al(s) -3.76 -2.38 0.26"}}, "run_times": ["a search for a fragment's poses with the learned potential PET-MAD (108 atoms): 1,200 s on 16 vCPUs (AMD EPYC).", "a search for a step's saddles with the learned potential PET-MAD (108 atoms): 2,006 s on 16 vCPUs (Intel Xeon).", "rev-vdW-DF2 search for a saddle and its ends in our DFT code, with the learned potential PET-MAD choosing the steps, 2 runs (108 atoms): 556 to 596 s each on 16 vCPUs (AMD EPYC, Intel Xeon).", "rev-vdW-DF2 relaxation of a slab in our DFT code (90 atoms): 31 s on 16 vCPUs (AMD EPYC).", "rev-vdW-DF2 single point on a slab in our DFT code, with a search for lower electronic states, 3 runs (90 to 108 atoms): 43 to 650 s each on 16 vCPUs (AMD EPYC, Intel Xeon).", "r²SCAN+rVV10 single point on a slab in our DFT code, with a search for lower electronic states, 2 runs (90 to 108 atoms): 135 to 241 s each on 16 vCPUs (AMD EPYC, Intel Xeon).", "optB88-vdW single point on a slab in our DFT code, with a search for lower electronic states, 2 runs (90 to 108 atoms): 32 to 61 s each on 16 vCPUs (AMD EPYC).", "RPBE single point on a slab in our DFT code, with a search for lower electronic states, 2 runs (90 to 108 atoms): 35 to 42 s each on 16 vCPUs (AMD EPYC).", "searches for saddles and their ends with a learned potential, and not DFT (108 atoms): 34 s on one shared H100.", "rev-vdW-DF2 force constants of an adsorbate by finite differences in our DFT code, 3 runs (108 atoms): 529 to 1,056 s each on 16 vCPUs (AMD EPYC, Intel Xeon)."]}